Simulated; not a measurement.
{"formula": "Tl2TeBr6", "space_group": "P4/mnc", "property": "relaxed structure and ground state", "method": {"name": "OFR2", "program": "VASP 6.6.1", "in_general": "The crystal is relaxed with density functional theory in VASP, a plane-wave PAW code, using OFR2, a meta-GGA functional that takes the density's Laplacian in place of the orbitals' kinetic energy, with spin. DFT starts from a learned potential's guess (PET-MAD or PET-OMat) where that lies near the starting structure, and from the starting structure too where the guess goes far. A few collinear magnetic orders are tried wherever a moment survives, and the relaxation keeps the starting symmetry unless such an order lowers it. All this is at 0 K, for perfectly ordered crystals, without zero-point energy, spin–orbit coupling, a Hubbard U or long-range dispersion forces. VASP gives the energies, forces and stresses, and our own optimiser moves the atoms and the cell, with the stress corrected for the finite cutoff. In our tests 14 of 17 magnets with up to four atoms gave a result, for 4 to 38 core-hours each, and most larger ones hadn't after three hours on 16 CPUs. Its stress missed its energy's slope by enough to move the volumes of elemental H, Mn and Fe by 4 to 5%, and its forces on Zr were noisy by up to 0.08 eV/Å. Two elements that it doesn't take here converged in it to energies that seem too low by over 0.1 eV per atom, and a compound could do the same.", "caveats": ["Spin–orbit coupling, which is left out, may narrow this gap. In our tests on 202 insulators with thallium, pooled over methods from PBE and r²SCAN to hybrids and G₀W₀, it took 0.15 eV off the gap in the median, and up to 1.0.", "In our tests this functional took one or more elements, which it isn't run on, to energies that seem too low by over 0.1 eV per atom. A compound could do the same."]}, "values": {"volume_Å3_per_atom": 32.11, "density_g_per_cm3": 5.84, "formation_energy_eV_per_atom": -0.628, "band_gap_eV": 2.05, "least_direct_gap_eV": 2.24, "magnetic_order": "none"}, "structure": {"cell": {"a": 7.261, "c": 10.965}, "sites": [["Tl", "4d", 0, 0.5, 0.25], ["Te", "2a", 0, 0, 0], ["Br", "4e", 0, 0, 0.2473], ["Br", "8h", 0.2035, 0.3112, 0]], "relaxed_in": "OFR2", "starting_structure": "a measured one from the Crystallography Open Database", "before_relaxation": {"space_group": "P4/mnc", "cell": {"a": 7.468, "c": 10.682}, "sites": [["Tl", "4d", 0, 0.5, 0.25], ["Te", "2a", 0, 0, 0], ["Br", "4e", 0, 0, 0.255], ["Br", "8h", 0.2292, 0.2883, 0]]}}, "measured": ["Measured at an unlisted temperature: a = 7.468 Å and c = 10.682 Å (Journal of Alloys and Compounds 367, 115, 2004; COD 1533512). The relaxed volume is 3.0% smaller. In the measured cell, the relaxed fractional coordinates put every atom within 0.26 Å of its measured place."], "notes_on_the_results": {"notes": ["Relaxed Tl₂TeBr₆: space group P4/mnc, 18 atoms in the primitive cell, 32.11 Å³ per atom, 5.84 g/cm³", "Neighbours: Tl has 8 Br (4 at 3.40 and 4 at 3.63 Å) [distorted TlBr₈ cube; 4 more Br at 4.15 Å]. Te has 6 Br (4 at 2.70 and 2 at 2.71 Å) [TeBr₆ octahedron]. Br1 has 1 Te at 2.71 Å and 4 Tl at 3.63 Å. Br2 has 1 Te at 2.70 Å and 2 Tl at 3.40 Å.", "DFT ends in this structure both from the starting structure and from a learned potential's guess.", "Formation energy: −0.628 eV per atom, from hcp Tl (space group P6_3/mmc), trigonal Te (space group P3_121) and solid Br₂ (space group Cmce).", "Magnetism: no moments survive from a start with parallel spins.", "Band gap (OFR2): 2.05 eV, indirect, from M to R. The least direct gap is 2.24 eV, at a point near k = (0.41, 0, 0.42). Spin–orbit coupling, which is left out, may narrow this gap. In our tests on 202 insulators with thallium, pooled over methods from PBE and r²SCAN to hybrids and G₀W₀, it took 0.15 eV off the gap in the median, and up to 1.0. Here k is in the reciprocal axes of the conventional cell."]}, "run_times": {"this_calculation": ["VASP, OFR2 single point, 2 runs (18 atoms, 8 k-points, spin-polarised, light settings): 3.6 to 4.0 min each on 4 vCPUs (Intel Xeon).", "The learned potential PET-OMat, finite-difference Hessian to precondition DFT's relaxation, 3 runs (18 atoms): 9 to 11 s each on 4 vCPUs (AMD EPYC), summing to 31 s.", "VASP, OFR2 relaxation, 3 runs (18 atoms): from 4.6 min (8 k-points, 4 steps) to 7.6 min (8 k-points, 6 steps) on 16 vCPUs (AMD EPYC), summing to 20 min.", "VASP, OFR2 single point with band energies (18 atoms, 36 k-points, bands at 82 k-points): 12 min on 16 vCPUs (AMD EPYC).", "Together these used 8.9 vCPU-hours."]}}